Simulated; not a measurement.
{"molecule": "CoF(NH2)", "what": "The cross section and rate for the ionisation of amidofluorocobalt by electrons, with its polarisability, in the gas", "formula": "H2CoFN", "ligands": {"NH2": "amido"}, "about": "Each species is calculated as one molecule in vacuum, in its lowest form found. Molecules are chosen to fill series, and some have never been made.", "series": ["The ions of MF(NH2), in the gas", "The ions of Co(NH2)X, in the gas", "The ions of CoFX, in the gas", "The ions of CoFₙ(NH2), in the gas", "The ions of CoF₂₋ₙ(NH2)ₙ, in the gas"], "method": {"structure": "The lowest form found of the neutral, a quartet, from starts that the learned potential OrbMol-v2 proposed. It was relaxed in ωB97X-D3(BJ), in PySCF.", "cross_section": "The binary-encounter-Bethe (BEB) model of Kim and Rudd (Phys. Rev. A 50, 3954), a formula with no fitted constant, on the binding and kinetic energies of Hartree–Fock orbitals from PySCF 2.15.1. Those are in def2-TZVP. The level with the largest share (78%) of the orbital that ωB97X-D3(BJ)'s ion lacks is moved to ωB97M-V's vertical ionisation energy, as is any that lies above that, and the others keep Hartree–Fock's energies, which are often too deep. The rates depend strongly on those levels, so they're rougher than the peak. It's the total over all the ions that a collision gives, but leaves out excitation followed by autoionisation. Orbitals of like energies are listed together. Atoms beyond Ne have that basis uncontracted, and SBKJC core potentials, after Huo and Kim (Chem. Phys. Lett. 319, 576). Ionisation from those cores is left out.", "on_G₀W₀'s_levels": "The same sum, on ωB97X-D3(BJ)'s orbitals in that basis, with their binding energies from PySCF's G₀W₀ (density-fitted, by analytic continuation), and with no level moved. Each estimates a band of the photoelectron spectrum, without spin–orbit coupling, though beyond about 20 eV a real band often breaks up into satellites. Levels that DFT puts deeper than 40 eV only keep DFT's energies, and are marked so. A level's make-up is Löwdin's, in the free atoms' orbitals. Each spin has levels of its own, which only roughly stand for the ion's multiplets.", "dipole_and_polarisability": "ωB97M-V without its VV10 term, in PySCF, with all electrons in x2c-TZVPPall and diffuse functions. The polarisability is the electronic part alone, from the dipole in small static fields."}, "checks_against_measurements": ["On 1 measured peak cross section of a transition metal's compound, BEB on Hartree–Fock's levels is off by 0.30 Å² (2.0%), but that is too few to judge. BEB on G₀W₀'s levels is off by 9.7%.", "The rates, and the cross sections away from the peak, aren't checked.", "On 23 measured first photoelectron bands of transition metals' compounds (mostly closed shells), G₀W₀ is off by a mean of 0.25 eV (2.6%) and at most 0.7 eV, which passes the limit of 5% that was set beforehand. Their deeper levels aren't checked.", "On 16 measured polarisabilities (of hydrides, halides, three metallocenes and OsO4), ωB97M-V is off by a mean of 0.31 Å³ (3.6%), which passes the limit of 6% that was set beforehand, as do its trends. It had no case like this one, so this counts as unchecked."], "doubts": ["Some of these results are doubtful; see the notes after them."], "vertical_ionisation_energy_eV": {"ωB97M-V": 9.42, "PBE0-D3(BJ)": 9.27, "r²SCAN-D4": 9.15, "B2GP-PLYP-D3(BJ)": 9.47, "CCSD(T)": 9.46}, "Hartree–Fock_orbitals_[binding_eV,kinetic_eV,electrons]": [[10.3, 47.0, 1], [10.5, 40.3, 1], [13.4, 61.2, 1], [13.9, 154.1, 1, "moved to the ionisation energy"], [14.2, 78.3, 1], [14.8, 102.6, 2], [15.0, 92.7, 2], [15.6, 130.0, 1], [16.0, 95.1, 1], [16.6, 56.1, 1], [16.8, 106.4, 1], [17.5, 81.3, 1], [18.4, 218.1, 1], [18.9, 190.3, 1], [19.9, 213.5, 1], [20.1, 178.7, 1], [20.5, 211.0, 1], [29.6, 50.8, 2], [39.9, 105.3, 2], [77.7, 113.9, 3], [87.4, 116.2, 3], [121.6, 60.1, 1], [129.9, 60.9, 1], [422.1, 601.9, 2], [712.7, 1013.4, 2]], "BEB_cross_section_Å²": {"10 eV": 0.0129, "12 eV": 0.226, "15 eV": 0.645, "20 eV": 1.76, "30 eV": 3.62, "50 eV": 5.5, "70 eV": 6.21, "100 eV": 6.48, "200 eV": 5.86, "500 eV": 3.91, "1000 eV": 2.51}, "its_peak": {"eV": 104, "Å²": 6.48}, "BEB_rate_coefficient_for_Maxwellian_electrons_m³_per_s": {"kT = 2 eV": {"value": 1.2e-16, "with_the_methods'_highest_and_lowest_ionisation_energies": [1.1e-16, 1.2e-16]}, "kT = 3 eV": {"value": 9.6e-16, "with_the_methods'_highest_and_lowest_ionisation_energies": [9.6e-16, 9.8e-16]}, "kT = 5 eV": {"value": 6.5e-15, "with_the_methods'_highest_and_lowest_ionisation_energies": [6.5e-15, 6.6e-15]}, "kT = 10 eV": {"value": 3.7e-14, "with_the_methods'_highest_and_lowest_ionisation_energies": [3.7e-14, 3.7e-14]}}, "on_G₀W₀'s_levels": {"G₀W₀_levels_[binding_eV,kinetic_eV,electrons,make-up]": [[9.7, 68.0, 1, "88% N 2p"], [9.9, 57.1, 1, "82% N 2p"], [10.3, 190.3, 1, "74% Co 3d, 22% F 2p"], [11.0, 195.1, 1, "86% Co 3d"], [11.7, 125.4, 1, "40% Co 3d, 22% Co 4s"], [12.0, 150.9, 1, "54% F 2p, 40% Co 3d"], [12.7, 108.9, 1, "74% F 2p"], [13.1, 214.1, 1, "98% Co 3d"], [13.3, 73.2, 2, "62% F 2p, 28% N 2p"], [13.3, 83.7, 1, "67% F 2p"], [13.5, 100.5, 1, "75% F 2p, 22% Co 3d"], [13.6, 175.5, 1, "72% Co 3d, 25% F 2p"], [14.4, 180.5, 1, "76% Co 3d"], [14.8, 178.8, 1, "78% Co 3d"], [14.9, 72.9, 1, "40% F 2p, 34% N 2p"], [16.0, 129.8, 1, "48% Co 3d, 24% F 2p"], [16.5, 40.6, 1, "63% N 2p, 31% H 1s"], [16.6, 53.4, 1, "58% N 2p, 27% H 1s"], [26.2, 51.6, 2, "64% N 2s, 30% H 1s"], [34.4, 106.7, 2, "95% F 2s"], [68.3, 113.7, 3, "100% Co 3p", "DFT's"], [72.4, 115.3, 3, "100% Co 3p", "DFT's"], [106.5, 59.9, 1, "99% Co 3s", "DFT's"], [110.3, 60.5, 1, "99% Co 3s", "DFT's"], [391.5, 601.4, 2, "100% N 1s", "DFT's"], [671.5, 1012.9, 2, "100% F 1s", "DFT's"]], "BEB_cross_section_Å²": {"10 eV": 0.0164, "12 eV": 0.244, "15 eV": 0.886, "20 eV": 2.33, "30 eV": 4.47, "50 eV": 6.58, "70 eV": 7.37, "100 eV": 7.67, "200 eV": 6.93, "500 eV": 4.63, "1000 eV": 2.98}, "its_peak": {"eV": 102, "Å²": 7.67}, "BEB_rate_coefficient_for_Maxwellian_electrons_m³_per_s": {"kT = 2 eV": 1.5e-16, "kT = 3 eV": 1.2e-15, "kT = 5 eV": 8.4e-15, "kT = 10 eV": 4.6e-14}, "agreement": "Its first level, at 9.74 eV, is 3% above ωB97M-V's vertical ionisation energy. Its peak is 18% above that on Hartree–Fock's levels, and its rate at kT = 3 eV is 29% above theirs."}, "in_ωB97M-V": {"dipole_moment_D": 3.0, "mean_polarisability_Å³": 5.84}, "atoms_in_ωB97X-D3(BJ)_Å": "Co 0.000 0.000 0.000; F -1.384 1.091 -0.213; N 1.263 -1.214 0.418; H 1.349 -2.132 0.007; H 2.048 -1.053 1.032", "notes_on_the_results": {"doubts": ["In r²SCAN-D4, CoF(NH2) slid away from the electronic state that it started in."]}, "run_times": ["ωB97X-D3(BJ) relaxations of a neutral species, with its vibrations, and its single points in four functionals and with spin–orbit coupling, and its ions at that structure, its Hartree–Fock orbitals and its dipole in small fields, in PySCF (5 atoms): 694 s on 4 vCPUs (AMD EPYC).", "ωB97X-D3(BJ) single points of a neutral and its cation, with the neutral's Hartree–Fock orbitals and G0W0 levels, in PySCF (5 atoms): 62 s on 4 vCPUs (AMD EPYC)."]}